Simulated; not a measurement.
{"formula": "Zr5Al3C", "space_group": "P6_3/mcm", "property": "thermal expansion", "method": {"name": "the quasi-harmonic approximation to first order (Grüneisen's relation), by finite displacements in r²SCAN", "program": "The DFT code for the forces and stresses, with our own scripts for the phonons and their sums", "known_error": "In our test of r²SCAN on 24 metals, mostly elements, the mean coefficient near 300 K was typically 10% from the measured one, and nine in ten were within 27%, while along an axis r²SCAN and PBEsol differed by up to 7 × 10⁻⁶/K in seven metals, and by 17 in a layered one."}, "notes": ["The phonons are frozen waves at 4 special wavevectors, in supercells of up to 108 atoms, with the crystal pulled and pushed by up to 0.8%.", "The modes and the stiffness are kept as at 0 K, so above 300 K a real crystal's coefficient usually rises further than these do.", "The full quasi-harmonic approximation, which lets the crystal soften as it swells and here, as a simplification, takes each frequency as a straight line in the strain, is no surer than the first order.", "The listed modes are at the volume of 0 K, and their Grüneisen parameters are for pressure from all sides. A single mode's is less sure than a group's, above all at a low frequency.", "In a metal the axes are much less sure than their mean.", "Left out are defects, melting and other changes of phase, and any anharmonicity beyond the modes' shift with strain.", "A mean coefficient is over the directions, and at one temperature unless a range is named. The bulk moduli are Reuss's bound. Those at 0 and 300 K are the static lattice's at those temperatures' volumes, so they have only the softening that comes from swelling. The modes are grouped by frequency, and their Grüneisen parameters are weighted by heat capacity. Those, the thermal pressures and any compliances are at the volume of 0 K with zero-point motion, and the mean coefficient is the thermal pressure over three times the modulus there.", "Wavevectors q are in the reciprocal axes of the conventional cell."], "caution": "Some of these results are doubtful; see the notes after them.", "values": {"mean_linear_expansion_at_300_K_1e-6_per_K": 6.8, "expansion_by_axis_at_300_K_1e-6_per_K": {"a": 4.0, "b": 4.0, "c": 12.3}, "thermal_pressure_by_axis_at_300_K_MPa_per_K": {"a": 2.0, "b": 2.0, "c": 2.4}, "compliances_at_0_K_per_TPa": {"S11 + S12": 4.35, "S13": -1.88, "S33": 8.16}, "mean_linear_expansion_by_temperature_1e-6_per_K": {"100 K": null, "200 K": 6.0, "300 K": 6.8, "400 K": 7.2, "500 K": 7.4, "700 K": 7.6, "1000 K": 7.8, "1300 K": null}, "mean_linear_expansion_from_300_to_1000_K_1e-6_per_K": 7.5, "fully_quasi_harmonic_expansion_at_300_K_1e-6_per_K": 7.0, "electrons_part_of_expansion_1e-6_per_K": 0.1, "mean_gruneisen_parameter_at_300_K": 1.09, "mean_frequency_by_third_of_the_modes_cm-1": {"lowest": 109, "middle": 193, "highest": 362}, "gruneisen_parameter_by_third_of_the_modes": {"lowest": 0.9, "middle": 1.2, "highest": 1.2}, "part_of_mean_expansion_by_third_of_the_modes_1e-6_per_K": {"lowest": 2.0, "middle": 2.5, "highest": 2.2}, "thermal_pressure_at_300_K_MPa_per_K": 2.2, "zero_point_swelling_percent_of_volume": 0.38, "volume_at_300_K_Å3_per_atom": 18.88, "density_at_300_K_g_per_cm3": 5.37, "static_bulk_modulus_GPa": 108, "bulk_modulus_at_0_K_GPa": 107, "bulk_modulus_at_300_K_GPa": 106, "heat_capacity_at_constant_pressure_at_300_K_J_per_K_mol_atoms": 23.0, "specific_heat_at_300_K_J_per_g_K": 0.376, "electrons_part_of_heat_capacity_J_per_K_mol_atoms": 0.5, "calculated_wavevectors": [{"at": "q = (0, 0, 1/6)", "percent_of_zone": 16.7, "modes_as_cm-1_and_gruneisen_parameter": [[26, -1.3], [26, -1.3], [40, 2.0], [40, 2.0], [51, 1.5], [109, 1.1], [109, 1.1], [114, 2.2], [127, 1.6], [127, 1.6], [135, 1.4], [135, 1.4], [140, 1.9], [140, 1.9], [140, 1.3], [140, -0.6], [160, 1.7], [160, 1.7], [168, 1.3], [168, 1.3], [173, 0.18], [173, 1.29], [173, 1.29], [182, -0.08], [183, -0.24], [185, 1.21], [185, 1.12], [185, 1.12], [198, 1.86], [213, 1.29], [217, 1.68], [217, 1.68], [222, 1.75], [222, 1.75], [222, 0.51], [235, 1.26], [268, 1.34], [269, 1.32], [271, 1.48], [271, 1.48], [287, 1.44], [287, 1.44], [309, 1.36], [309, 1.36], [313, 1.25], [314, 1.35], [314, 1.35], [327, 1.3], [435, 0.77], [466, 1.03], [466, 1.03], [475, 1.05], [475, 1.05], [641, 0.73]]}, {"at": "q = (1/2, 0, 1/6)", "percent_of_zone": 50.0, "modes_as_cm-1_and_gruneisen_parameter": [[33, -3.0], [73, 0.6], [75, 1.4], [80, 1.1], [87, 1.0], [95, 1.3], [102, 1.9], [108, 1.5], [123, 1.1], [124, 1.3], [125, 1.9], [133, 1.9], [133, 1.4], [137, 2.1], [145, 0.2], [151, 1.6], [155, 1.7], [157, 1.3], [158, 1.4], [162, 1.6], [167, 1.2], [170, -1.23], [172, 0.79], [174, 1.03], [183, 0.77], [185, 1.25], [186, -0.08], [186, 0.95], [205, 1.7], [206, 2.0], [211, 1.14], [213, 1.29], [223, 1.92], [225, 0.79], [228, 1.62], [229, 1.4], [265, 1.31], [272, 1.27], [275, 1.53], [278, 1.54], [282, 1.37], [282, 1.38], [307, 1.3], [312, 1.29], [315, 1.32], [315, 1.36], [316, 1.38], [319, 1.31], [436, 0.75], [465, 1.0], [467, 1.02], [474, 1.04], [475, 1.05], [641, 0.72]]}, {"at": "A", "percent_of_zone": 8.3, "modes_as_cm-1_and_gruneisen_parameter": [[57, 2.1], [57, 2.1], [57, 2.1], [57, 2.1], [95, -1.4], [95, -1.4], [96, 1.0], [96, 1.0], [96, 1.0], [96, 1.0], [125, -0.8], [125, -0.8], [141, 1.4], [141, 1.4], [144, 1.8], [144, 1.8], [144, 1.8], [144, 1.8], [153, 1.5], [153, 1.5], [153, 1.5], [153, 1.5], [173, 1.13], [173, 1.13], [182, 1.1], [182, 1.1], [182, 1.1], [182, 1.1], [203, 1.24], [203, 1.24], [221, 0.94], [221, 0.94], [224, 1.62], [224, 1.62], [224, 1.62], [224, 1.62], [271, 1.31], [271, 1.31], [276, 1.44], [276, 1.44], [276, 1.44], [276, 1.44], [313, 1.36], [313, 1.36], [313, 1.36], [313, 1.36], [324, 1.27], [324, 1.27], [471, 0.99], [471, 0.99], [471, 0.99], [471, 0.99], [570, 0.66], [570, 0.66]]}, {"at": "L", "percent_of_zone": 25.0, "modes_as_cm-1_and_gruneisen_parameter": [[45, -3.7], [45, -3.7], [66, -2.3], [66, -2.3], [67, 1.1], [67, 1.1], [111, 1.1], [111, 1.1], [116, 0.7], [116, 0.7], [130, 1.5], [130, 1.5], [136, 1.2], [136, 1.2], [139, 1.3], [139, 1.3], [146, 1.1], [146, 1.1], [150, 1.9], [150, 1.9], [154, 1.7], [154, 1.7], [168, 1.2], [168, 1.2], [181, 1.01], [181, 1.01], [185, 1.02], [185, 1.02], [212, 1.12], [212, 1.12], [213, 1.6], [213, 1.6], [220, 1.33], [220, 1.33], [230, 1.44], [230, 1.44], [268, 1.29], [268, 1.29], [281, 1.43], [281, 1.43], [281, 1.45], [281, 1.45], [314, 1.36], [314, 1.36], [318, 1.32], [318, 1.32], [320, 1.28], [320, 1.28], [469, 0.97], [469, 0.97], [471, 0.99], [471, 0.99], [569, 0.67], [569, 0.67]]}]}, "structure": {"cell": {"a": 8.317, "c": 5.628}, "sites": [["Zr", "4d", "1/3", "2/3", 0], ["Zr", "6g", 0.223, 0, 0.25], ["Al", "6g", 0.5992, 0, 0.25], ["C", "2b", 0, 0, 0]], "relaxed_in": "r²SCAN", "starting_structure": "a calculated one from the Materials Project"}, "ground_state": {"method": "r²SCAN", "program": "dft", "energy_above_hull_meV_per_atom": 61, "magnetic_order": "none"}, "notes_on_the_results": {"notes": ["As a check, a set that samples the zone more coarsely (2 special wavevectors, in supercells of up to 36 atoms) gives a mean coefficient of 6.0 × 10⁻⁶/K and a mean Grüneisen parameter of 0.96, both at 300 K. Along an axis the two sets' coefficients differ by up to 1.4 × 10⁻⁶/K. Both sets were chosen from the lattice alone, since none of the learned potentials could guide the choice.", "By 1300 K its length along an axis has changed by over 1.7%, beyond which this first-order theory isn't trusted. At face value, and if the crystal stays solid, its mean coefficient is 8.0 × 10⁻⁶/K at 1300 K, which isn't counted as a result.", "At 100 K these wavevectors give a mean coefficient of 3.6 × 10⁻⁶/K, which may be far off and isn't counted as a result, since they stand poorly for the lowest modes.", "In the coarser set of wavevectors, the Grüneisen parameters of the groups of modes differ by up to 0.40, and their mean frequencies by up to 1%.", "Modes with a negative Grüneisen parameter cancel 10% of what the rest adds to the mean coefficient. In the coarser set that share is 19%.", "In DFT the crystal has no imaginary mode at the wavevectors that were calculated for these numbers, at the volume that it has at rest. The electrons are smeared by 0.25 eV, which can hide an instability that comes from states near the Fermi level. But in the learned potentials PET-OMAD, PET-MAD and PET-OMat, which relax the structure in place of DFT, the crystal has imaginary modes of 54i, 44i and 63i cm⁻¹ at rest or under a slight strain. None of the distortions that DFT tried, which a separate search in learned potentials chose and which were frozen in with nothing relaxed, lowers its energy by as much as 0.3 meV per atom. If it has a very soft mode after all, so few wavevectors miss what that adds.", "Its harmonic spectrum, by frozen waves, leaves it unsettled whether any mode is imaginary. The lowest came out at 7i cm⁻¹ at L."]}, "run_times": {"this_property": ["The learned potential PET-OMAD, relaxation, and quasi-harmonic phonons in supercells (18-atom unit cell): 1.9 min on 4 vCPUs (Intel Xeon).", "The learned potential PET-MAD, relaxation, and quasi-harmonic phonons in supercells (18-atom unit cell): 2.2 min on 4 vCPUs (Intel Xeon).", "The learned potential PET-OMat, relaxation, and quasi-harmonic phonons in supercells (18-atom unit cell): 2.0 min on 4 vCPUs (Intel Xeon).", "The learned potential PET-MAD, search for soft phonons and shears in small supercells, with nothing relaxed (18-atom unit cell, 4 irreducible q-points): 33 s on 4 vCPUs (Intel Xeon).", "The learned potential PET-OMat, search for soft phonons and shears in small supercells, with nothing relaxed (18-atom unit cell, 4 irreducible q-points): 29 s on 4 vCPUs (Intel Xeon).", "r²SCAN single point, 136 runs: from 11 s (18 atoms, 324 k-points) to 3.7 min (108 atoms, 16 k-points) on 16 vCPUs (AMD EPYC), summing to 3.1 h.", "r²SCAN single point, 14 runs (18 atoms, 175 k-points): 21 to 35 s each on 4 vCPUs (AMD EPYC), summing to 6.1 min.", "Together these used 50 vCPU-hours."]}}